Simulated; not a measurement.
{"formula": "Cs2KGaAs2", "space_group": "Ibam", "property": "band gap", "method": {"name": "HSE06, without phonons or spin–orbit coupling, but for the values that name the coupling", "program": "dft", "known_error": "In our tests on 150 semiconductors to which it gave 1 to 4 eV, HSE06 missed the measured gap by 0.3 eV on average, and was up to about 1 eV too narrow in ionic ones."}, "notes": ["HSE06's band edges were sought on its k-mesh, at points where the ground state's bands lie at or near their edges, and where its own levels pointed to a narrower gap. So a place that symmetry doesn't fix is usually taken from those bands, and is only rough.", "Coordinates of k are in the reciprocal axes of the conventional cell."], "structure": {"cell": {"a": 7.59, "b": 15.682, "c": 6.826}, "sites": [["Cs", "8j", 0.2436, 0.3261, 0], ["K", "4a", 0, 0, 0.25], ["Ga", "4b", 0.5, 0, 0.25], ["As", "8j", 0.1796, 0.585, 0]], "relaxed_in": "r²SCAN+rVV10", "starting_structure": "a calculated one from the Alexandria database"}, "values": {"band_gap_eV": 1.45, "gap_type": "indirect", "valence_top_at": "near k = (0, 0.5, 0)", "conduction_bottom_at": "Γ", "least_direct_gap_eV": 1.52, "least_direct_gap_at": "Γ", "band_gap_with_spin_orbit_eV": 1.44}, "ground_state": {"method": "r²SCAN+rVV10", "program": "dft", "energy_above_hull_meV_per_atom": 0, "band_gap_eV": 1.12, "magnetic_order": "none"}, "notes_on_the_results": {"notes": ["At their nearest, the two edges' k-points lie 0.20 Å⁻¹ apart.", "The gap with spin–orbit coupling is HSE06's, less the 0.01 eV that the coupling takes from the gap in r²SCAN on this structure."]}, "run_times": {"this_property": ["HSE06 single point with band energies (12 atoms, 48 k-points, bands at 6 k-points): 44 s on 16 vCPUs (Intel Xeon).", "r²SCAN single point, 2 runs (12 atoms): 11 s (32 k-points) and 23 s (96 k-points) on 4 vCPUs (Intel Xeon).", "r²SCAN single point with band energies, 2 runs (12 atoms, 32 k-points): 19 s (bands at 11 k-points) and 26 s (bands at 30 k-points) on 4 vCPUs (Intel Xeon).", "r²SCAN+SOC single point with band energies (12 atoms, 32 k-points, with a search for the band edges over many further k-points): 19 s on 16 vCPUs (Intel Xeon).", "Together these used 22 vCPU-minutes.", "Of these, the runs added for a study of the band edges with spin–orbit coupling (methods run: r²SCAN, r²SCAN+SOC) used 10 vCPU-minutes.", "A calculation may also rest on runs that weren't added for it."]}}